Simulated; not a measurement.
{"formula": "Mg2CdSeS2", "space_group": "Cmc2_1", "property": "point defect", "of": {"defect": "S on Se's site"}, "method": {"name": "HSE06 supercell at one k-point, with the atoms held where r²SCAN+rVV10 left them after a search in PBEsol, and corrected for its size", "program": "VASP 6.6.1, with our DFT code for the band gap and the permittivities, and pydefect 0.10.1 for the correction", "known_error": "This sort of defect wasn't checked systematically, but donors' levels deeper than 0.1 eV were 0.3 eV from measured ones on average, and anion vacancies' 0.5 eV."}, "notes": ["Charges from +4 to −2 were calculated, in a supercell of 48 atoms whose images lie 9.7 Å apart. There, at one mean-value k-point, away from Γ, VASP relaxed 22 defect structures with PBEsol, and then, with r²SCAN+rVV10, the best at each charge that the defect held. A relaxation stops, often at its first step in the second functional, once it is predicted to gain under 4 meV more in the first or 8 meV in the second, and that gain is counted. One that runs out of steps may have up to 50 meV left. The size correction (after Kumagai and Oba) uses a static permittivity of 7.0 to 7.7 by axis.", "An electron that might trap itself beside it wasn't sought. Only the nearest neighbours are listed, so longer bonds may be left out.", "The remaining notes are on the crystal's structure and ground state.", "The gap in r²SCAN+rVV10 is typically 20 to 30% too narrow, by our tests."], "caution": "Some of these results are doubtful; see the notes after them.", "structure": {"cell": {"a": 12.379, "b": 7.112, "c": 6.644}, "sites": [["Mg", "8b", 0.1739, 0.1601, 0], ["Cd", "4a", 0, 0.3201, 0.4829], ["Se", "4a", 0, 0.3205, 0.8823], ["S", "8b", 0.1735, 0.1604, 0.3684]], "relaxed_in": "r²SCAN+rVV10", "starting_structure": "a calculated one from the Alexandria database"}, "values": {"host_band_gap_eV": 3.44, "stable_charges": [0], "further_charges_may_be_stable": true, "transition_levels": []}, "ground_state": {"method": "r²SCAN+rVV10", "program": "our DFT code", "energy_above_hull_meV_per_atom": 59, "magnetic_order": "none"}, "notes_on_the_results": {"notes": ["VASP then ran HSE06 on two of the defect's structures and on the perfect cell, with the atoms held. Those are the states that were stable in r²SCAN or might become so, and the hybrid hasn't tested any other charge. The valence-band top is the perfect cell's highest level, moved by r²SCAN's step from its k-point to the true top, and the gap of 3.4 eV is HSE06's by our DFT code.", "The study in r²SCAN has these doubts. A hole traps itself beside it by 0.27 eV, and in the perfect crystal by 0.27 eV, so the defect hardly binds it, and the energy and levels at a charge of +1 aren't counted. The hybrid ran only on its structures, so a level beside a charge of +1 isn't settled here either.", "The defect is neutral at every Fermi level, with no level found in the gap. No positive state was found to be stable in the gap (though the crossing (+1/0) lies only 0.17 eV inside the valence band). No negative state was found to be stable in the gap.", "Counting from the valence-band top, the study from r²SCAN+rVV10's energies, in the same gap, has (+1/0) at 0.27 eV. That study's energy at a charge of +1 isn't plain r²SCAN's, whose self-interaction tends to spread a carrier. The trapped hole's energy is taken from its orbital, as calculated in the same structure without that carrier. Not all of that study's levels are settled.", "At a charge of 0, it has 2 Mg at 2.46 Å and 2 Cd at 2.57 Å, where Se had 2 Mg at 2.56 Å and 2 Cd at 2.65 Å.", "HSE06 often makes so wide a gap too narrow, by a few tenths of an eV or, in the widest, by over 2 eV, so levels may lie further from one edge or both than is given, and one just inside the true gap may be missed."]}, "run_times": {"this_property": ["Our DFT code, r²SCAN single point, 2 runs (12 atoms): 8 s (36 k-points) and 43 s (128 k-points) on 4 vCPUs.", "Our DFT code, r²SCAN single point with band energies, 3 runs (12 atoms): from 18 s (36 k-points, bands at 4 k-points) to 36 s (36 k-points, bands at 63 k-points) on 4 vCPUs (Intel Xeon), summing to 77 s.", "Our DFT code, HSE06 single point with band energies (12 atoms, 36 k-points, bands at 1 k-point): 70 s on 16 vCPUs (Intel Xeon).", "Our DFT code, r²SCAN DFPT Γ-point phonons, permittivity and Born charges with their ground state (12 atoms, 72 k-points, further k-points of its own for the field's response): 35 s on 16 vCPUs (AMD EPYC).", "pydefect, finite-size charge corrections, 28 runs: 2 to 3 s each on 4 vCPUs, summing to 66 s.", "Its runs, timed or not, include those on the perfect crystal, and the semilocal search for the defect's structures."]}}